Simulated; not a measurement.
{"formula": "TlTaWO6", "space_group": "Ima2", "property": "spin–orbit splittings at the band edges", "method": {"name": "r²SCAN with spin–orbit coupling", "program": "dft", "known_error": "In our tests on 11 semiconductors with no atom heavier than tellurium, r²SCAN's split-off energies were typically 5% under the measured ones (in Carrier and Wei, arXiv:cond-mat/0403409), while its gaps are usually too narrow, and its spin splittings have had only one test against measurement (Sakano et al., arXiv:1205.3005)."}, "notes": ["The bands, and so the gap, were made self-consistent with spin–orbit coupling, with no atom moved.", "Coordinates of k are in the reciprocal axes of the conventional cell.", "The remaining notes are on the crystal's structure and ground state.", "In a wide-gap oxide of Ti, V, Nb, Ta, Mo or W, the gap in r²SCAN is typically 0 to 15% below the measured edge of absorption, by our tests.", "With spin–orbit coupling a gap in r²SCAN is usually too narrow, so it needn't be nearer the real one than the gap without."], "caution": "The crystal's structure or ground state is in some doubt; see the notes after the results.", "values": {"r²SCAN_gap_without_the_coupling_eV": 3.75, "r²SCAN_gap_with_the_coupling_eV": 3.62, "valence_top_at": "near k = (0.29, 0.88, 0)", "conduction_bottom_at": "near k = (0.53, 0, 0)", "valence_spin_splitting_meV": 15, "conduction_spin_splitting_meV": 53}, "structure": {"cell": {"a": 7.339, "b": 10.179, "c": 7.562}, "sites": [["Tl", "4b", 0.25, 0.1465, 0], ["Ta", "4a", 0, 0, 0.3906], ["W", "4b", 0.25, 0.7429, 0.1666], ["O", "4b", 0.25, 0.0673, 0.3701], ["O", "4b", 0.25, 0.6809, 0.3839], ["O", "8c", 0.0686, 0.629, 0.696], ["O", "8c", 0.0696, 0.6291, 0.0648]], "relaxed_in": "r²SCAN", "starting_structure": "a calculated one from the Materials Project"}, "ground_state": {"method": "r²SCAN", "program": "dft", "energy_above_hull_meV_per_atom": 0, "magnetic_order": "none"}, "notes_on_the_results": {"notes": ["Without the coupling, neither edge is a threefold level that lies clear of the other bands, so no split-off energy is given.", "Spins at the valence edge: the band's two branches lie 15 meV apart. The edge is a valley away from the k-points at which time reversal makes them meet, so it has no linear coefficient. Of such points the band comes nearest to the edge at the zone-boundary point k = (0, 1, 0), 4.6 meV lower, near which its branches part by 2αk, with α of 0.10 eV Å along [1 0 0], 0.08 along [0 1 0], and next to nothing at right angles to both.", "Spins at the conduction edge: the band's two branches lie 53 meV apart, with their spins along [0 1 0]. The edge is a valley away from the k-points at which time reversal makes them meet, so it has no linear coefficient. Of such points the band comes nearest to the edge at Γ, 129 meV higher, near which its branches part by 2αk, with α of 0.33 eV Å along [0 1 0], 0.21 along [1 0 0], and next to nothing at right angles to both.", "The remaining notes are on the crystal's structure and ground state.", "The crystal's relaxation moved far from the starting structure."]}, "run_times": {"this_property": ["r²SCAN+SOC single point with band energies (18 atoms, 45 k-points, with a search for the band edges over many further k-points): 1.7 min on 16 vCPUs (Intel Xeon)."]}}